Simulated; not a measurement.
{"formula": "Li2ZrO3", "space_group": "C2/c", "property": "relaxed structure and ground state", "method": {"name": "BEEF-vdW", "program": "VASP 6.6.1", "in_general": "The crystal is relaxed with density functional theory in VASP, a plane-wave PAW code, using BEEF-vdW, a nonlocal van der Waals functional that was trained on molecules, solids and surfaces, with spin. DFT starts from a learned potential's guess (PET-MAD or PET-OMat) where that lies near the starting structure, and from the starting structure too where the guess goes far. A few collinear magnetic orders are tried wherever a moment survives, and the relaxation keeps the starting symmetry unless such an order lowers it. All this is at 0 K, for perfectly ordered crystals, without zero-point energy, spin–orbit coupling or a Hubbard U. VASP gives the energies, forces and stresses, and our own optimiser moves the atoms and the cell, with the stress corrected for the finite cutoff."}, "structure": {"cell": {"a": 5.448, "b": 9.093, "c": 5.453, "beta": 112.48}, "sites": [["Li", "4e", 0, 0.2395, 0.25], ["Li", "4e", 0, 0.9251, 0.25], ["Zr", "4e", 0, 0.591, 0.25], ["O", "4c", 0.25, 0.25, 0], ["O", "8f", 0.23, 0.4244, 0.515]], "relaxed_in": "BEEF-vdW", "starting_structure": "a calculated one from the Materials Project", "before_relaxation": {"space_group": "C2/c", "cell": {"a": 5.349, "b": 9.029, "c": 5.385, "beta": 111.78}, "sites": [["Li", "4e", 0, 0.2403, 0.25], ["Li", "4e", 0, 0.9242, 0.25], ["Zr", "4e", 0, 0.5913, 0.25], ["O", "4c", 0.25, 0.25, 0], ["O", "8f", 0.2321, 0.4241, 0.5117]]}}, "values": {"volume_Å3_per_atom": 10.4, "density_g_per_cm3": 4.07, "formation_energy_eV_per_atom": -2.773, "band_gap_eV": 3.98, "least_direct_gap_eV": 3.98, "magnetic_order": "none"}, "notes_on_the_results": {"notes": ["Relaxed Li₂ZrO₃: space group C2/c, 12 atoms in the primitive cell, 10.40 Å³ per atom, 4.07 g/cm³", "Neighbours: Li1 has 6 O (2 at 2.14, 2 at 2.26 and 2 at 2.27 Å) [LiO₆ octahedron, angles 84 to 96°]. Li2 has 6 O (2 at 2.06, 2 at 2.20 and 2 at 2.42 Å) [LiO₆ octahedron, uneven bonds, angles 85 to 97°]. Zr has 6 O (2 at 2.09, 2 at 2.11 and 2 at 2.14 Å) [ZrO₆ octahedron, angles 83 to 93°]. O1 has 2 Zr at 2.09 Å and 4 Li (2 at 2.20 and 2 at 2.27 Å). O2 has 4 Li at 2.06 to 2.42 Å and 2 Zr at 2.11 and 2.14 Å. The shortest Li–Li distance is 2.86 Å, Li–Zr 3.03 Å and Zr–Zr 3.19 Å.", "Formation energy: −2.773 eV per atom, from bcc Li (space group Im-3m), hcp Zr (space group P6_3/mmc) and O₂ molecules.", "Magnetism: no moments survive from a start with parallel spins.", "Band gap (BEEF-vdW): 3.98 eV, direct, at the zone-boundary point k = (0, 1, 0). Here k is in the reciprocal axes of the conventional cell."]}, "run_times": {"this_calculation": ["VASP, BEEF-vdW single point, 2 runs (12 atoms): 34 s (32 k-points, spin-polarised, light settings) and 77 s (180 k-points) on 16 vCPUs (Intel Xeon).", "The learned potential PET-OMat, finite-difference Hessian to precondition DFT's relaxation (12 atoms): 11 s on 4 vCPUs (AMD EPYC).", "VASP, BEEF-vdW relaxation (12 atoms, 32 k-points, 4 steps): 3.9 min on 16 vCPUs (AMD EPYC).", "VASP, BEEF-vdW single point with band energies (12 atoms, 84 k-points, bands at 160 k-points): 87 s on 16 vCPUs (Intel Xeon).", "Together these used 1.9 vCPU-hours."]}}